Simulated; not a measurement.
{"formula": "BaInF5", "space_group": "C2/c", "property": "orbital make-up of the electronic states", "method": {"name": "r²SCAN, with Löwdin's projections of the states", "program": "our DFT code", "known_error": "In our tests on 61 crystals, our DFT code and VASP agreed within 0.05 eV on a centre and 1 point on a share nine times in ten, but another choice of orbitals often changes a share by 10 to 60% of itself, and typically moves a centre by 0.1 eV, or by 0.3 for an early metal's d and 0.7 for a metal's p."}, "notes": ["Our DFT code projects the states on free atoms' orbitals, made orthogonal by Löwdin's method, and our own script averages over energy, so counts and shares are approximate.", "A shell's centre is the mean energy of the middle 80% of its filled states, over all its element's atoms, and its marks are the means around their 10% and 90% points. Its count includes its share of the bonds, so a formally empty shell has one too.", "What a shell has below the lowest energy that is counted, as in the 2s bands of N, O and F, is left out, so its count can be short.", "Energies are from the valence-band top, and states are counted down to −12 eV, or −17 for Ba 5p and In 5s. A shell may have gaps between its marks, so its centre is a mean and needn't be a level. Weight in a distant band can pull a mark far out, and the centre too.", "The shares of the highest filled and the lowest empty state are means over any states that are degenerate with them. Those within 0.3 eV can differ, since a flatter band nearby can outweigh that state.", "The empty d shell of Ba is projected on for the shares, and not for the counts.", "The d shell of Ba is wide enough to take in part of the neighbours' states, so its weight in the filled states can be too high.", "These states are calculated without spin–orbit coupling, which would split Ba 5p and In 5p.", "The remaining notes are on the crystal's structure and ground state.", "The gap of a halide in r²SCAN is typically 25 to 35% too narrow, by our tests."], "caution": "Some of these results are doubtful; see the notes after them.", "structure": {"cell": {"a": 10.047, "b": 7.243, "c": 8.423, "beta": 114.93}, "sites": [["Ba", "4e", 0, 0.4564, 0.25], ["In", "4a", 0, 0, 0], ["F", "4e", 0, 0.0667, 0.25], ["F", "8f", 0.0086, 0.2856, 0.9735], ["F", "8f", 0.2218, 0.0152, 0.613]], "relaxed_in": "r²SCAN", "starting_structure": "a calculated one from the Alexandria database"}, "values": {"filled_shells": {"Ba 5p": {"electrons_per_atom": 5.9, "centre_eV": -8.21, "lower_mark_eV": -8.3, "upper_mark_eV": -6.7}, "In 5s": {"electrons_per_atom": 0.4, "centre_eV": -3.78, "lower_mark_eV": -4.2, "upper_mark_eV": -2.4}, "In 5p": {"electrons_per_atom": 0.5, "centre_eV": -2.1, "lower_mark_eV": -3.5, "upper_mark_eV": -1.0}, "F 2p": {"electrons_per_atom": 5.7, "centre_eV": -1.04, "lower_mark_eV": -2.8, "upper_mark_eV": -0.2}}, "shares_within_0.3_eV_of_the_valence_band_top_percent": {"F 2p": 96, "Ba 5d": 1, "the rest": 3}, "shares_within_0.3_eV_of_the_conduction_band_bottom_percent": {"In 5s": 38, "F 2p": 11, "In 5p": 1, "the rest": 50}, "shares_of_the_highest_filled_state_percent": {"F 2p": 89, "the rest": 10}, "shares_of_the_lowest_empty_state_percent": {"In 5s": 35, "F 2p": 9, "the rest": 55}}, "ground_state": {"method": "r²SCAN", "program": "our DFT code", "energy_above_hull_meV_per_atom": 69, "magnetic_order": "none"}, "notes_on_the_results": {"notes": ["The highest energy at which Ba 5p holds most of the states is −8.03 eV, and the next band begins 3.75 eV above that.", "The rest of the states lies in shells that aren't named, such as most elements' outer s, or in no orbital, as between the atoms. At the conduction-band bottom it is so large that the named shells are a poor description. Most metals' empty p shells aren't projected on, so their neighbours' counts and shares take in part of that weight.", "The remaining notes are on the crystal's structure and ground state.", "Another structure of this formula, one from the Materials Project in space group P2_1/c, lies 48 meV per atom below the crystal."]}, "run_times": {"this_property": ["Our DFT code, r²SCAN single point with density of states, 2 runs (14 atoms, 100 k-points, 800-point k-mesh for the density of states): 31 to 41 s each on 16 vCPUs (AMD EPYC).", "Of these, the runs added for the analysis of the shells (methods run: r²SCAN) used 8.3 vCPU-minutes.", "Of these, the runs added for the analysis of the band edges (methods run: r²SCAN) used 11 vCPU-minutes.", "A calculation may also rest on runs that weren't added for it."]}}